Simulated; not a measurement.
{"formula": "Lu5Sn3O", "space_group": "I4/mcm", "property": "electric field gradients and quadrupole couplings", "method": {"name": "r²SCAN", "program": "dft", "known_error": "In our tests on 74 crystals, none a known magnet or with a U, 83 quadrupole couplings lay typically 10% from the measured ones, but small ones can be far off, and in four salts with nearly degenerate d orbitals Fe's Mössbauer splittings were mostly 1.6 to 3 times too large."}, "notes": ["The gradients are for atoms at rest. Vzz is the tensor's principal value of largest size. A coupling is the size of eQVzz/h, for the isotope's tabulated quadrupole moment Q (Stone, IAEA, INDC(NDS)-0833, 2021). A site's number counts its element's sites in the structure's order.", "Spin–orbit coupling is left out, which can move the gradients at and beside Lu and Sn. In our tests it moved some heavy elements' by next to nothing, and Bi's in Bi₂Se₃ by over half.", "The gradients are those of the magnetic state, whose order, uneven filling of the orbitals or slight distortion can give a site a gradient or an asymmetry that the structure's symmetry forbids. Where it makes a site's atoms differ, the largest is given. An NQR line leaves out the hyperfine field of that order, which would split it."], "caution": "Some of these results are doubtful; see the notes after them.", "structure": {"cell": {"a": 7.97, "c": 13.491}, "sites": [["Lu", "4c", 0, 0, 0], ["Lu", "16l", 0.1508, 0.6508, 0.1499], ["Sn", "4a", 0, 0, 0.25], ["Sn", "8h", 0.353, 0.853, 0], ["O", "4b", 0, 0.5, 0.25]], "relaxed_in": "r²SCAN", "starting_structure": "a guess, made by putting other elements into another crystal's structure, and relaxing or resizing it with learned potentials"}, "values": {"sites": {"Lu1": {"Vzz_1e21_V_per_m2": 20.9, "asymmetry": 0.0, "isotope": "175Lu", "quadrupole_coupling_size_MHz": 1767, "highest_NQR_line_MHz": 379}, "Lu2": {"Vzz_1e21_V_per_m2": -21.0, "asymmetry": 0.34, "isotope": "175Lu", "quadrupole_coupling_size_MHz": 1769, "highest_NQR_line_MHz": 374}, "Sn1": {"Vzz_1e21_V_per_m2": -1.22, "asymmetry": 0.0}, "Sn2": {"Vzz_1e21_V_per_m2": 8.73, "asymmetry": 0.07}, "O": {"Vzz_1e21_V_per_m2": -0.07, "asymmetry": 0.0, "Vzz_axis": "along c", "isotope": "17O", "quadrupole_coupling_size_MHz": 0.042, "highest_NQR_line_MHz": 0.013}}}, "ground_state": {"method": "r²SCAN", "program": "dft", "energy_above_hull_meV_per_atom": 0, "magnetic_order": "ferromagnetic", "kind_of_order_is_decided_in_this_method": false}, "notes_on_the_results": {"notes": ["At O, a coarser mesh of k-points changes the gradient by 20%.", "By Löwdin's projections, O's p orbital along the axis of Vzz holds 1.64 electrons, and the two across it 1.64 each on average. These counts move charge from anions to cations, so they compare only between sites with like neighbours, and to about 0.03 electron. In our tests an imbalance of under 0.2 electron followed the gradient poorly.", "At Lu1, Lu2, Sn1 and Sn2, a coarser mesh of k-points may change the gradient by up to a quarter, or by 0.04 × 10²¹ V/m² where it is small.", "The remaining notes are on the crystal's structure and ground state.", "The magnetic order is undecided, since a rougher run with opposed spins, which are slight within the atomic spheres, ended near or below parallel spins and wasn't followed up. DFT often gives a metal weak moments that the real one lacks, so this one's may not be real."]}, "run_times": {"this_property": ["r²SCAN single point with electric field gradients, 2 runs (18 atoms, spin-polarised): 74 s (432 k-points) and 85 s (200 k-points) on 16 vCPUs (AMD EPYC).", "r²SCAN single point (18 atoms, 200 k-points, spin-polarised): 86 s on 16 vCPUs (AMD EPYC).", "Together these used 65 vCPU-minutes."]}}